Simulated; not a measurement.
{"formula": "C6H12CaO12S2", "space_group": "P-1", "property": "spin–orbit splittings at the band edges", "method": {"name": "r²SCAN with spin–orbit coupling", "program": "dft", "known_error": "In our tests on 11 semiconductors with no atom heavier than tellurium, r²SCAN's split-off energies were typically 5% under the measured ones (in Carrier and Wei, arXiv:cond-mat/0403409), while its gaps are usually too narrow, and its spin splittings have had only one test against measurement (Sakano et al., arXiv:1205.3005)."}, "notes": ["The bands, and so the gap, were made self-consistent with spin–orbit coupling, with no atom moved.", "The crystal has an inversion, which with time reversal keeps every level twofold, so no band's spins are split.", "Coordinates of k are in the reciprocal axes of the conventional cell.", "The remaining notes are on the crystal's structure and ground state.", "The gap in r²SCAN+rVV10 is typically 20 to 30% too narrow, by our tests."], "caution": "The crystal's structure or ground state is in some doubt; see the notes after the results.", "values": {"r²SCAN_gap_without_the_coupling_eV": 4.26, "r²SCAN_gap_with_the_coupling_eV": 4.26, "valence_top_at": "zone-boundary point k = (0.5, −0.5, 0)", "conduction_bottom_at": "Γ", "valence_spin_splitting_meV": 0, "valence_spin_splitting_coefficient_α_eV_Å": 0, "conduction_spin_splitting_meV": 0, "conduction_spin_splitting_coefficient_α_eV_Å": 0}, "structure": {"cell": {"a": 8.168, "b": 8.585, "c": 10.957, "alpha": 84.34, "beta": 62.83, "gamma": 87.56}, "sites": [["Ca", "2i", 0.2397, -0.0282, -0.01], ["H", "2i", 0.0872, 0.2673, 0.928], ["H", "2i", 0.0694, 0.5408, 0.3822], ["H", "2i", 0.0975, 0.1604, 0.8178], ["H", "2i", 0.1468, 0.5375, -0.12], ["H", "2i", 0.0657, 0.5305, 0.661], ["H", "2i", 0.1287, 0.2843, 0.6158], ["H", "2i", 0.3141, 0.4347, 0.8581], ["H", "2i", 0.2807, 0.2682, 0.3772], ["H", "2i", 0.2434, 0.4095, 0.0818], ["H", "2i", 0.2713, 0.694, 0.4874], ["H", "2i", 0.3355, 0.4647, 0.1695], ["H", "2i", 0.3655, 0.2095, 0.1521], ["C", "2i", 0.2148, 0.0812, 0.5376], ["C", "2i", 0.215, 0.918, 0.5688], ["C", "2i", 0.2747, 0.1425, 0.4013], ["C", "2i", 0.2717, 0.8194, 0.4643], ["C", "2i", 0.335, 0.0432, 0.2962], ["C", "2i", 0.329, 0.8805, 0.3293], ["O", "2i", -0.0534, 0.8376, 0.0828], ["O", "2i", 0.047, 0.1011, 0.1825], ["O", "2i", 0.0571, 0.4557, 0.6022], ["O", "2i", 0.1608, 0.1747, 0.64], ["O", "2i", 0.1868, 0.4501, 0.9238], ["O", "2i", 0.1405, 0.6671, 0.737], ["O", "2i", 0.2667, 0.8875, 0.7875], ["O", "2i", 0.2848, 0.3751, 0.1502], ["O", "2i", 0.412, 0.196, 0.9014], ["O", "2i", 0.2749, 0.7735, 0.1356], ["O", "2i", 0.4062, 0.097, 0.1619], ["O", "2i", 0.3968, 0.596, 0.2603], ["S", "2i", 0.138, 0.8372, 0.7396], ["S", "2i", 0.4006, 0.7555, 0.198]], "relaxed_in": "r²SCAN+rVV10", "starting_structure": "a measured one from the Crystallography Open Database"}, "ground_state": {"method": "r²SCAN+rVV10", "program": "dft", "energy_above_hull_meV_per_atom": 119, "magnetic_order": "none"}, "notes_on_the_results": {"notes": ["Without the coupling, neither edge is a threefold level that lies clear of the other bands, so no split-off energy is given.", "The remaining notes are on the crystal's structure and ground state.", "The crystal's relaxation moved far from the starting structure.", "Started from a learned potential's guess instead, DFT relaxes the crystal into another form, with space group P-1 and 10.09 Å³ per atom, which is 4 meV per atom lower."]}, "run_times": {"this_property": ["r²SCAN single point, 2 runs (66 atoms): 13 s (18 k-points) and 26 s (72 k-points) on 16 vCPUs (AMD EPYC).", "r²SCAN single point with band energies, 2 runs (66 atoms, 18 k-points): 28 s (bands at 29 k-points) and 37 s (bands at 69 k-points) on 16 vCPUs (AMD EPYC).", "r²SCAN+SOC single point with band energies (66 atoms, 18 k-points, with a search for the band edges over many further k-points): 36 s on 16 vCPUs (AMD EPYC).", "Together these used 37 vCPU-minutes."]}}